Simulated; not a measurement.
{"formula": "YOF", "space_group": "R-3m", "property": "a dopant's or impurity's charge states, levels and formation energy", "of": {"defect": "B on O's site"}, "series": ["Guests on O's site in YOF (R-3m)", "B on O's site in different crystals"], "results": {"r²SCAN": {"method": {"name": "r²SCAN supercell at one k-point, searched from several starting structures in PBEsol, corrected for its size, and set against HSE06's band edges, with the energies of the states that are stable or nearly so from a larger supercell of 132 atoms", "program": "VASP 6.6.1 for the supercells and the alignment of the band edges, and our DFT code for the host's permittivities, gap in HSE06 and competing phases, with our own scripts for the search, the relaxations and the size correction", "known_error": "As it's run here, against 16 measured levels of s and p elements on a site (12 in Si or Ge), this method was 0.09 eV off on average, or 7% of the gap (34% at worst), where guessing mid-gap is 31% off. That passed our mark. It gave no value for 2 more. The tests of the method as it's run here weren't blind: the calculation, and our rules for which values count, were refined after results on those cases had been seen, though nothing was fitted to them. Formation energies were checked only for 8 interstitial 3d metals in Si, and were 0.43 eV (16%) from measured ones on average, and mostly too low.", "formation_energies": "They are VASP's, all lowered by 0.22 eV, which is our DFT code's difference from it on single points at a charge of +3, each with its own elements. That is because VASP's PAW files here are lighter. At a charge of +5 the shifted energy still lies about 0.11 eV above our DFT code's."}, "values": {"host_band_gap_in_HSE06_eV": 6.64, "stable_charges": null, "transition_levels": [{"charges": "+5/+3", "above_valence_band_eV": null, "below_conduction_band_eV": null}, {"charges": "+3/+1", "above_valence_band_eV": 4.12, "below_conduction_band_eV": 2.52}, {"charges": "+1/-1", "above_valence_band_eV": 4.51, "below_conduction_band_eV": 2.13}, {"charges": "-1/-2", "above_valence_band_eV": 5.03, "below_conduction_band_eV": 1.61}, {"charges": "-2/-3", "above_valence_band_eV": 5.73, "below_conduction_band_eV": 0.91}], "formation_energy_with_fermi_level_at_valence_band_top_eV": {"+5": null, "+4": -9.98, "+3": -7.79, "+2": -3.63, "+1": 0.45, "0": 5.1, "-1": 9.46, "-2": 14.49, "-3": 20.22}, "formation_energy_with_fermi_level_in_mid_gap_eV": null, "growth_for_these_energies": {"favours_the_defect": "most", "chemical_potentials_from_elements_at_0_K_eV": {"B": -0.95, "O": -6.61}, "in_equilibrium_with": ["elemental Y", "solid YB₂ from the Materials Project", "solid Y₃O₂F₅ (structure by analogy)"]}, "unpaired_electrons": {"+5": 0, "+3": 0, "+1": 2, "-1": 2, "-2": 1, "-3": 0}, "capture_of_a_carrier": {"charge_before": 1, "captures": "hole", "zero_phonon_line_eV": 4.08, "relaxation_energy_eV": 1.33, "mean_phonon_energy_meV": null, "huang_rhys_factor": null, "classical_barrier_to_nonradiative_capture_eV": null, "emission_peak_if_radiative_eV": 2.75, "emission_width_at_300_K_eV": null}}, "bader_charges": {"method": "Bader's partition of r²SCAN's density in our DFT code, on VASP's structures and spins, in units of e. They are usually much smaller than formal charges.", "by_the_cell's_charge": {"+5": {"guest": 2.37, "atom_that_it_replaces": -1.44, "nearest_neighbours": [{"element": "O", "count": 3, "mean_charge": -1.56, "in_the_perfect_crystal": -1.44}]}, "+3": {"guest": 0.99, "atom_that_it_replaces": -1.44, "nearest_neighbours": [{"element": "O", "count": 2, "mean_charge": -1.57, "in_the_perfect_crystal": -1.44}]}, "+1": {"guest": -0.3, "atom_that_it_replaces": -1.44, "nearest_neighbours": [{"element": "O", "count": 1, "mean_charge": -1.57, "in_the_perfect_crystal": -1.44}]}, "−1": {"atom_that_it_replaces": -1.44, "nearest_neighbours": [{"element": "Y", "count": 4, "mean_charge": 2.13, "in_the_perfect_crystal": 2.29}, {"element": "F", "count": 1, "mean_charge": -0.86, "in_the_perfect_crystal": -0.85}]}, "−2": {"guest": -1.84, "atom_that_it_replaces": -1.44, "nearest_neighbours": [{"element": "Y", "count": 4, "mean_charge": 2.05, "in_the_perfect_crystal": 2.29}]}, "−3": {"guest": -2.16, "atom_that_it_replaces": -1.44, "nearest_neighbours": [{"element": "Y", "count": 4, "mean_charge": 1.97, "in_the_perfect_crystal": 2.29}]}}}, "second_code": {"method": "Our DFT code repeated the stable states in r²SCAN as single points on VASP's structures and spins, with its own PAW files and its own energies of the elements. It then searched each for a lower electronic state, with the spin free and the atoms held. The structures, the band edges, any change in a larger supercell and any hydrogen-like estimate are taken from the first calculation, so those aren't checked.", "levels_above_valence_band": {"(+3/+1)": {"VASP_eV": 4.12, "dft_eV": 4.16, "difference_as_percent_of_the_gap": 0.6}, "(+1/−1)": {"VASP_eV": 4.51, "dft_eV": 4.52, "difference_as_percent_of_the_gap": 0.2}, "(−1/−2)": {"VASP_eV": 5.03, "dft_eV": 5.01, "difference_as_percent_of_the_gap": -0.3}, "(−2/−3)": {"VASP_eV": 5.73, "dft_eV": 5.7, "difference_as_percent_of_the_gap": -0.5}}, "search_by_charge": {"+5": "It found no state more than 0.05 eV lower.", "+3": "It found no state more than 0.05 eV lower.", "+1": "It found no state more than 0.05 eV lower.", "−1": "It found no state more than 0.05 eV lower.", "−2": "It found no state more than 0.05 eV lower.", "−3": "It found no state more than 0.05 eV lower."}}, "g0w0": {"method": "Our DFT code ran G₀W₀ from r²SCAN, without spin–orbit coupling, on the host's own cell, with a k-mesh of 8×8×4, and on the defect's closed shells, with the supercell's 66 sites and one k-point. A closed shell's quasiparticle gives the level with the atoms held, and our own code corrects that for the cell's size, taking its charge as a point. VASP's energy of the relaxation that follows is added where an electron leaves, and subtracted where one arrives. A level that takes several electrons at once is the mean of its steps. These levels weren't converged in the cell's size or checked against measurements, and a d or f level can depend strongly on the functional from which G₀W₀ starts.", "host's_gap_eV": 7.62, "levels": {"(−2/−3)": {"r²SCAN's_level_as_percent_of_HSE06's_gap": 86, "G₀W₀'s_level_above_its_valence_band_eV": 6.3, "as_percent_of_its_gap": 83, "steps": [{"from_charge": -3, "to_charge": -2, "G₀W₀'s_level_with_the_atoms_held_eV": 5.4, "r²SCAN's_relaxation_energy_eV": 0.91, "change_in_a_larger_supercell_eV": -0.01}]}}}}, "HSE06": {"method": {"name": "HSE06 supercell at one k-point, with the atoms relaxed from where r²SCAN left them after a search in PBEsol, and corrected for its size, with r²SCAN's changes of energy in a larger supercell of 132 atoms", "program": "Our DFT code, after the semilocal runs in VASP 6.6.1, with our own scripts for the search, the relaxations and the size correction", "known_error": "As it's run here, against 18 measured levels of s and p elements on a site (13 in Si or Ge), this method was 0.08 eV off on average, or 9% of the gap (36% at worst), and mostly too high, where guessing mid-gap is 32% off. That passed our mark. The tests of the method as it's run here weren't blind: the calculation, and our rules for which values count, were refined after results on those cases had been seen, though nothing was fitted to them."}, "values": {"host_band_gap_eV": 6.64, "stable_charges": null, "transition_levels": [{"charges": "+5/+3", "above_valence_band_eV": null, "below_conduction_band_eV": null}, {"charges": "+3/+1", "above_valence_band_eV": 4.35, "below_conduction_band_eV": 2.29}, {"charges": "+1/-1", "above_valence_band_eV": 4.61, "below_conduction_band_eV": 2.03}, {"charges": "-1/-2", "above_valence_band_eV": 5.06, "below_conduction_band_eV": 1.58}, {"charges": "-2/-3", "above_valence_band_eV": 5.74, "below_conduction_band_eV": 0.9}]}}, "DD-RSH-CAM": {"method": {"name": "DD-RSH-CAM supercell at one k-point, with the atoms relaxed from where r²SCAN left them after a search in PBEsol, and corrected for its size, with r²SCAN's changes of energy in a larger supercell of 132 atoms", "program": "Our DFT code, after the semilocal runs in VASP 6.6.1, with our own scripts for the search, the relaxations and the size correction", "known_error": "As it's run here, against 16 measured levels of s and p elements on a site (13 in Si or Ge), this method was 0.10 eV off on average, or 10% of the gap (42% at worst), and mostly too high, where guessing mid-gap is 31% off. That passed our mark. It gave no value for 2 more. The tests of the method as it's run here weren't blind: the calculation, and our rules for which values count, were refined after results on those cases had been seen, though nothing was fitted to them."}, "values": {"host_band_gap_eV": 8.52, "stable_charges": null, "transition_levels": [{"charges": "+5/+3", "above_valence_band_eV": null, "below_conduction_band_eV": null}, {"charges": "+3/+1", "above_valence_band_eV": 5.67, "below_conduction_band_eV": 2.86}, {"charges": "+1/-1", "above_valence_band_eV": 5.86, "below_conduction_band_eV": 2.67}, {"charges": "-1/-2", "above_valence_band_eV": 6.36, "below_conduction_band_eV": 2.17}, {"charges": "-2/-3", "above_valence_band_eV": 7.04}]}}}, "explaining_quantities": {"about": "These are for the first supercell, and the charges that came out stable, except those whose energy is only an estimate. Each functional relaxes from the last one's structure, and stops once it's predicted to gain under 8 meV more (16 in r²SCAN, after its first step), so distances may be a few hundredths of an Å off its own minimum, or still the last one's. One k-point can split bonds that should be equal, by as much as 6% for a soft centre in a narrow gap, and so a splitting of that size doesn't show a real distortion. A guest's move off its site may be false too. Orbitals are Kohn–Sham ones at the supercell's one k-point, which misses the band edges, and count from that functional's own valence-band top with no correction for the cell's charge, so they aren't transition levels. The nearest atoms needn't all be bonded.", "host_band_edges_on_r²SCAN's_structure_with_the_mean_potentials_aligned": {"r²SCAN": {"valence_band_top_eV": 0.0, "conduction_band_bottom_eV": 5.5}, "HSE06": {"valence_band_top_eV": -0.74, "conduction_band_bottom_eV": 5.89}}, "host_static_permittivity_in_r²SCAN_principal_values": [11.8, 12.6, 12.6], "r²SCAN": {"moments_and_shares": "within VASP's atomic spheres", "nearest_atoms_of_the_replaced_atom_Å": {"Y": [2.26, 2.26, 2.26, 2.27], "F": [2.72, 2.72, 2.72], "O": [2.78, 2.78, 2.78]}, "by_charge": {"+5": {"is_settled": false, "nearest_atoms_Å": {"O": [1.35, 1.39, 1.39, 3.18, 3.2], "Y": [2.45, 2.65, 2.66], "F": [3.06, 3.27]}, "guest_off_its_site_Å": 1.06, "largest_move_of_a_host_atom_Å": 3.4, "the_cell's_moment_μB": 0, "highest_filled_orbital": {"eV": -0.03, "percent_on_the_guest": 0}, "lowest_empty_orbital": {"eV": 5.36, "percent_on_the_guest": 1}}, "+3": {"is_settled": false, "nearest_atoms_Å": {"O": [1.42, 3.12, 3.16, 3.18], "Y": [2.47, 2.48, 2.51], "F": [2.84, 3.04]}, "guest_off_its_site_Å": 1.1, "largest_move_of_a_host_atom_Å": 0.85, "the_cell's_moment_μB": 0, "highest_filled_orbital": {"eV": 1.64, "percent_on_the_guest": 34}, "lowest_empty_orbital": {"eV": 4.63, "percent_on_the_guest": 24}}, "+1": {"is_settled": false, "nearest_atoms_Å": {"O": [1.46, 2.89, 2.91], "Y": [2.33, 2.34, 2.58, 2.69], "F": [2.9, 2.91, 3.21]}, "guest_off_its_site_Å": 0.65, "largest_move_of_a_host_atom_Å": 0.72, "the_cell's_moment_μB": 2, "moment_on_the_guest_μB": 0.56, "highest_filled_orbital": {"eV": 3.32, "percent_on_the_guest": 32}, "lowest_empty_orbital": {"eV": 4.47, "percent_on_the_guest": 24}}, "-1": {"is_settled": false, "no_atom_moved_in_this_functional": true, "nearest_atoms_Å": {"Y": [2.32, 2.36, 2.39, 2.39], "F": [2.77, 2.87, 2.87], "O": [2.88, 2.94, 2.95]}, "guest_off_its_site_Å": 0.09, "largest_move_of_a_host_atom_Å": 0.22, "the_cell's_moment_μB": 2, "moment_on_the_guest_μB": 0.61, "highest_filled_orbital": {"eV": 3.38, "percent_on_the_guest": 32}, "lowest_empty_orbital": {"eV": 4.3, "percent_on_the_guest": 25}}, "-2": {"is_settled": false, "no_atom_moved_in_this_functional": true, "nearest_atoms_Å": {"Y": [2.25, 2.32, 2.32, 2.33], "F": [2.85, 2.92, 2.93], "O": [2.92, 2.97, 2.98]}, "guest_off_its_site_Å": 0.05, "largest_move_of_a_host_atom_Å": 0.23, "the_cell's_moment_μB": 1, "moment_on_the_guest_μB": 0.3, "highest_filled_orbital": {"eV": 3.61, "percent_on_the_guest": 28}, "lowest_empty_orbital": {"eV": 4.68, "percent_on_the_guest": 24}}, "-3": {"is_settled": false, "nearest_atoms_Å": {"Y": [2.23, 2.23, 2.23, 2.23], "F": [2.91, 2.96, 2.97], "O": [2.96, 3.0, 3.02]}, "guest_off_its_site_Å": 0.05, "largest_move_of_a_host_atom_Å": 0.28, "the_cell's_moment_μB": 0, "highest_filled_orbital": {"eV": 3.96, "percent_on_the_guest": 28}, "lowest_empty_orbital": {"eV": 5.72, "percent_on_the_guest": 1}}}}, "HSE06": {"moments_and_shares": "Hirshfeld's and Voronoi's, in our DFT code", "nearest_atoms_of_the_replaced_atom_Å": {"Y": [2.26, 2.26, 2.26, 2.26], "F": [2.72, 2.72, 2.72], "O": [2.78, 2.78, 2.78]}, "by_charge": {"+5": {"is_settled": false, "nearest_atoms_Å": {"O": [1.36, 1.38, 1.38, 3.18, 3.21], "Y": [2.44, 2.64, 2.64], "F": [3.06, 3.26]}, "guest_off_its_site_Å": 1.05, "largest_move_of_a_host_atom_Å": 3.39, "the_cell's_moment_μB": 0, "highest_filled_orbital": {"eV": -0.04, "percent_on_the_guest": 0}, "lowest_empty_orbital": {"eV": 6.54, "percent_on_the_guest": 4}}, "+3": {"is_settled": false, "nearest_atoms_Å": {"O": [3.11, 3.15, 3.18], "Y": [2.48, 2.48, 2.51], "F": [2.84, 3.04]}, "guest_off_its_site_Å": 1.1, "largest_move_of_a_host_atom_Å": 0.86, "the_cell's_moment_μB": 0, "highest_filled_orbital": {"eV": 2.04, "percent_on_the_guest": 49}, "lowest_empty_orbital": {"eV": 5.89, "percent_on_the_guest": 33}}, "+1": {"is_settled": false, "nearest_atoms_Å": {"O": [1.45, 2.89, 2.91], "Y": [2.33, 2.34, 2.58, 2.7], "F": [2.89, 2.91, 3.19]}, "guest_off_its_site_Å": 0.65, "largest_move_of_a_host_atom_Å": 0.72, "the_cell's_moment_μB": 2, "moment_on_the_guest_μB": 0.79, "highest_filled_orbital": {"eV": 3.82, "percent_on_the_guest": 48}, "lowest_empty_orbital": {"eV": 5.58, "percent_on_the_guest": 40}}, "-1": {"is_settled": false, "nearest_atoms_Å": {"Y": [2.31, 2.34, 2.38, 2.39], "F": [2.78, 2.87, 2.88], "O": [2.88, 2.94, 2.95]}, "guest_off_its_site_Å": 0.1, "largest_move_of_a_host_atom_Å": 0.23, "the_cell's_moment_μB": 2, "moment_on_the_guest_μB": 0.91, "highest_filled_orbital": {"eV": 3.71, "percent_on_the_guest": 52}, "lowest_empty_orbital": {"eV": 5.26, "percent_on_the_guest": 44}}, "-2": {"is_settled": false, "nearest_atoms_Å": {"Y": [2.21, 2.31, 2.31, 2.31], "F": [2.86, 2.93, 2.94], "O": [2.93, 2.98, 2.99]}, "guest_off_its_site_Å": 0.05, "largest_move_of_a_host_atom_Å": 0.24, "the_cell's_moment_μB": 1, "moment_on_the_guest_μB": 0.45, "highest_filled_orbital": {"eV": 3.92, "percent_on_the_guest": 48}, "lowest_empty_orbital": {"eV": 5.64, "percent_on_the_guest": 43}}, "-3": {"is_settled": false, "nearest_atoms_Å": {"Y": [2.24, 2.24, 2.24, 2.26], "F": [2.91, 2.97, 2.98], "O": [2.95, 3.0, 3.01]}, "guest_off_its_site_Å": 0.05, "largest_move_of_a_host_atom_Å": 0.29, "the_cell's_moment_μB": 0, "highest_filled_orbital": {"eV": 4.44, "percent_on_the_guest": 48}, "lowest_empty_orbital": {"eV": 6.83, "percent_on_the_guest": 2}}}}, "DD-RSH-CAM": {"moments_and_shares": "Hirshfeld's and Voronoi's, in our DFT code", "nearest_atoms_of_the_replaced_atom_Å": {"Y": [2.26, 2.26, 2.26, 2.26], "F": [2.72, 2.72, 2.72], "O": [2.77, 2.77, 2.77]}, "by_charge": {"+5": {"is_settled": false, "nearest_atoms_Å": {"O": [1.35, 3.18, 3.21], "Y": [2.44, 2.64, 2.65], "F": [3.07, 3.28]}, "guest_off_its_site_Å": 1.05, "largest_move_of_a_host_atom_Å": 3.4, "the_cell's_moment_μB": 0, "highest_filled_orbital": {"eV": -0.06, "percent_on_the_guest": 0}, "lowest_empty_orbital": {"eV": 8.37, "percent_on_the_guest": 4}}, "+3": {"is_settled": false, "nearest_atoms_Å": {"O": [1.39, 3.1, 3.16, 3.19], "Y": [2.47, 2.48, 2.51], "F": [2.86, 3.04]}, "guest_off_its_site_Å": 1.14, "largest_move_of_a_host_atom_Å": 0.88, "the_cell's_moment_μB": 0, "highest_filled_orbital": {"eV": 2.53, "percent_on_the_guest": 51}, "lowest_empty_orbital": {"eV": 7.85, "percent_on_the_guest": 31}}, "+1": {"is_settled": false, "nearest_atoms_Å": {"O": [1.44, 2.9, 2.92], "Y": [2.33, 2.34, 2.6, 2.71], "F": [2.9, 2.92, 3.19]}, "guest_off_its_site_Å": 0.65, "largest_move_of_a_host_atom_Å": 0.73, "the_cell's_moment_μB": 2, "moment_on_the_guest_μB": 0.8, "highest_filled_orbital": {"eV": 4.34, "percent_on_the_guest": 51}, "lowest_empty_orbital": {"eV": 7.54, "percent_on_the_guest": 39}}, "-1": {"is_settled": false, "nearest_atoms_Å": {"Y": [2.32, 2.35, 2.4, 2.4], "F": [2.79, 2.88, 2.89], "O": [2.89, 2.95, 2.96]}, "guest_off_its_site_Å": 0.1, "largest_move_of_a_host_atom_Å": 0.24, "the_cell's_moment_μB": 2, "moment_on_the_guest_μB": 0.93, "highest_filled_orbital": {"eV": 4.35, "percent_on_the_guest": 53}, "lowest_empty_orbital": {"eV": 7.21, "percent_on_the_guest": 42}}, "-2": {"is_settled": false, "nearest_atoms_Å": {"Y": [2.23, 2.34, 2.34, 2.35], "F": [2.88, 2.96, 2.97], "O": [2.94, 2.99, 3.0]}, "guest_off_its_site_Å": 0.05, "largest_move_of_a_host_atom_Å": 0.27, "the_cell's_moment_μB": 1, "moment_on_the_guest_μB": 0.46, "highest_filled_orbital": {"eV": 4.63, "percent_on_the_guest": 49}, "lowest_empty_orbital": {"eV": 7.66, "percent_on_the_guest": 42}}, "-3": {"is_settled": false, "nearest_atoms_Å": {"Y": [2.25, 2.25, 2.25, 2.26], "F": [2.93, 2.99, 3.0], "O": [2.98, 3.03, 3.04]}, "guest_off_its_site_Å": 0.07, "largest_move_of_a_host_atom_Å": 0.32, "the_cell's_moment_μB": 0, "highest_filled_orbital": {"eV": 5.03, "percent_on_the_guest": 50}, "lowest_empty_orbital": {"eV": 8.7, "percent_on_the_guest": 2}}}}}, "structure": {"host": {"relaxed_in": "r²SCAN", "relaxed_by": "our DFT code", "cell": {"a": 3.796, "c": 18.899}, "sites": [["Y", "6c", 0, 0, 0.2415], ["O", "6c", 0, 0, 0.1213], ["F", "6c", 0, 0, 0.3695]], "starting_structure": "a measured one from the Crystallography Open Database"}, "defect_in_r²SCAN": {"supercell_vectors_Å": [[7.592, -6.575, 0.0], [-7.592, -2.192, 6.3], [-1.898, -7.671, -6.3]], "the_16_nearest_atoms_from_the_guest_by_charge_Å": {"+5, not settled": [["O", -0.01, -0.48, -1.26], ["O", -1.2, 0.15, 0.69], ["O", 1.22, 0.13, 0.66], ["Y", 0.06, -0.92, 2.27], ["Y", 2.14, 0.37, -1.51], ["Y", -2.13, 0.39, -1.54], ["F", 0.07, 1.28, 2.78], ["O", -1.93, 2.43, -0.71], ["O", 1.99, 2.42, -0.68], ["F", 0.08, -3.01, 1.27], ["F", 0.07, 1.94, -2.67], ["Y", 0.04, -3.0, -1.44], ["Y", -1.78, 2.5, 1.58], ["Y", 1.93, 2.51, 1.56], ["F", -1.93, -1.88, -2.32], ["F", 1.96, -1.87, -2.32]], "+3, not settled": [["O", 1.21, 0.06, 0.71], ["O", -1.2, 0.04, 0.75], ["Y", 0.07, -1.13, 2.2], ["Y", -1.97, 0.3, -1.47], ["Y", 2.04, 0.32, -1.43], ["F", 0.09, 1.44, -2.45], ["F", 0.07, 1.21, 2.79], ["O", -1.91, 2.37, -0.69], ["O", 0.09, -2.97, 1.05], ["O", 1.99, 2.4, -0.65], ["F", -1.71, -1.92, -2.18], ["Y", 0.07, -3.17, -1.22], ["Y", -1.78, 2.41, 1.61], ["F", 1.82, -1.9, -2.17], ["Y", 1.92, 2.45, 1.6], ["O", 0.05, 3.46, 1.04]], "+1, not settled": [["O", -0.85, 0.77, 0.89], ["Y", -1.65, 1.03, -1.27], ["Y", 0.69, -0.33, 2.21], ["Y", 0.44, -2.38, -0.9], ["Y", 2.37, 0.92, -0.91], ["O", 0.55, -2.45, 1.43], ["F", 0.46, 1.98, -2.07], ["F", -1.52, -1.27, -2.13], ["O", 2.41, 0.85, 1.39], ["F", 2.26, -1.23, -1.92], ["O", -3.33, -0.12, -0.38], ["F", -1.41, -1.16, 2.9], ["O", -1.49, 3.12, -0.47], ["F", 0.4, 1.92, 2.97], ["O", -1.41, -3.47, -0.39], ["Y", -1.37, 3.09, 1.79]], "-1, not settled": [["Y", -0.01, -2.27, -0.48], ["Y", 0.0, 0.03, 2.36], ["Y", 2.02, 1.19, -0.46], ["Y", -2.03, 1.18, -0.45], ["F", 0.0, 2.3, -1.55], ["F", 2.05, -1.15, -1.64], ["F", -2.04, -1.18, -1.64], ["O", 0.0, -2.23, 1.83], ["O", 1.96, 1.19, 1.84], ["O", -1.98, 1.19, 1.84], ["F", 0.01, -2.18, -2.88], ["F", -1.91, 1.13, -2.87], ["F", 1.92, 1.13, -2.87], ["O", 1.9, -3.31, 0.09], ["O", -1.92, -3.32, 0.09], ["O", 3.85, 0.05, 0.09]], "-2, not settled": [["Y", -0.01, 0.01, 2.25], ["Y", 1.96, 1.14, -0.47], ["Y", -1.97, 1.14, -0.47], ["Y", -0.01, -2.28, -0.49], ["F", 0.01, 2.32, -1.66], ["F", -2.05, -1.21, -1.69], ["O", -0.01, -2.3, 1.8], ["F", 2.06, -1.2, -1.7], ["O", 2.02, 1.17, 1.84], ["O", -2.04, 1.16, 1.84], ["F", 1.91, 1.09, -2.91], ["F", -1.91, 1.09, -2.92], ["F", 0.01, -2.22, -2.92], ["O", -3.85, -0.02, 0.05], ["O", 3.85, 0.01, 0.05], ["O", 1.91, -3.35, 0.05]], "-3, not settled": [["Y", 1.88, 1.09, -0.49], ["Y", -0.01, 0.0, 2.23], ["Y", 0.0, -2.18, -0.5], ["Y", -1.89, 1.09, -0.49], ["F", 0.01, 2.37, -1.68], ["O", -0.01, -2.31, 1.85], ["F", -2.09, -1.22, -1.71], ["F", 2.1, -1.22, -1.72], ["O", 2.03, 1.18, 1.88], ["O", -2.05, 1.17, 1.88], ["F", 1.91, 1.09, -2.94], ["F", -1.91, 1.1, -2.94], ["F", 0.01, -2.21, -2.94], ["O", 1.92, -3.34, 0.05], ["O", -1.91, 3.34, 0.06], ["O", -3.86, -0.02, 0.05]]}}}, "notes": {"on all the methods": ["Charges from +5 to −3 were calculated, in a supercell of 66 atoms whose images lie 10.0 Å apart. There, at one mean-value k-point, away from Γ, VASP relaxed 147 defect structures with PBEsol, and then, with r²SCAN, the best at each charge that the defect held. A relaxation stops, often at its first step in the second functional, once it is predicted to gain under 4 meV more in the first or 8 meV in the second (16 after its first step), and that gain is counted. One that runs out of steps may have up to 50 meV left. The size correction (after Kumagai and Oba) uses a static permittivity of 11.8 to 12.6 by axis. Of the structures in PBEsol, 84 began from random distortions, at charges of +5, +4, +3, +2, +1, 0, −1, −2 and −3, and two of these came to no usable end. Where PBEsol left other forms near the best there, the lowest few were relaxed in r²SCAN too. Last, 15 in PBEsol began from the best structure of a nearby charge. That stage, with its finds carried to nearby charges, lowered the first supercell's own state by 0.85 eV at +5. Since the first supercell's size can decide between close structures, three more of them, at charges of +5, +3 and +2, were relaxed in r²SCAN in a larger one too. No clearly lower state came of that.", "At a charge of +5 at least one starting structure didn't settle, or moved atoms too far out for this cell, and is left out. At a charge of +5 the search's last stage found a form 0.3 eV lower in PBEsol. It isn't counted, since it moved atoms too far out for this cell, may have distorted the crystal as a whole, or didn't settle in r²SCAN, so such a state isn't ruled out, and the energy and levels at that charge may be off by as much. At a charge of +5 the correction for the cell's size is 3.4 eV. It takes the charge as a point, and hasn't been tested here at so high a charge, so what rests on that state is less sure than usual.", "Only the nearest neighbours are listed, so longer bonds may be left out.", "Every value leaves out spin–orbit coupling, which in r²SCAN hardly changes the host's gap.", "The host was relaxed with its symmetry kept. On a coarser k-mesh that both codes took, VASP's gap with the supercell's PAW files differs from our DFT code's in HSE06 by −0.002 eV (+0.0%), and in DD-RSH-CAM by +0.013 eV (+0.2%).", "DD-RSH-CAM's share of exact exchange comes from the electronic permittivity in r²SCAN, and wasn't made self-consistent. Fitted to the screening in the random-phase approximation on r²SCAN's bands, its inverse range is 1.47 Å⁻¹.", "The search can still miss a lower structure. In 91 settled defects of a random sample, twelve further random starting structures at each charge that they held lowered the least energy at some Fermi level by over 0.1 eV in 11, in r²SCAN's first supercell. The median of those falls was 0.4 eV (17% of the gap), and the largest 1.9 eV. Counting unstable charges too, 27 of 424 states fell by over 0.1 eV. This record's values include no such further random structures.", "To scale any error here, 0.1 eV is 1.5% of this crystal's gap in HSE06. The tests and other runs of ours that the methods' notes cite mostly used earlier builds of the programs."], "on r²SCAN": ["Aligned by the mean electrostatic potential, HSE06's valence-band top lies 0.74 eV below r²SCAN's, and its conduction-band bottom 0.39 eV above r²SCAN's, whose gap is 5.50 eV with the supercell's settings. Unless it is said below, a deep level stays put while those edges move, so its depth changes by that edge's shift.", "With r²SCAN, VASP also relaxed the states that are stable or nearly so in a larger supercell, of 132 atoms whose images lie 12.8 Å apart, and corrected them likewise. That changed their energies by +0.49 eV at +5, +0.49 eV at +4, +0.03 eV at +3, +0.03 eV at +2, +0.01 eV at +1, −0.01 eV at 0, 0.00 eV at −1, 0.00 eV at −2 and −0.01 eV at −3. The results include those changes, while the structures and the relaxation that follows a capture are the first cell's. Any other charge takes the change of the nearest one that was repeated. Counting from the valence-band top, the first cell alone gave (+5/+3) at 3.28 eV; (+3/+1) at 4.13 eV; (+1/−1) at 4.51 eV; (−1/−2) at 5.03 eV; (−2/−3) at 5.74 eV. Not all of that is settled. A still larger cell might move (+5/+3) by up to as much again, either way.", "The level (+3/+1) takes more than one electron at once, but there the charge +2 lies 0.04 eV higher, so near that a negative U isn't shown. The level (+1/−1) takes more than one electron at once (negative U), and there the charge 0 lies 0.14 eV higher.", "At a charge of −3, it has 4 Y at 2.23 Å and 1 F at 2.91 Å, where O had 4 Y at 2.26 Å and 3 F at 2.72 Å (of which 2 F are now 2.97 Å away). At a charge of −2, with one unpaired electron and 74% of the atoms' spin on one B and one Y, it has 4 Y at 2.25 to 2.33 Å and 1 F at 2.85 Å, where O had 4 Y at 2.26 Å and 3 F at 2.72 Å (of which 2 F are now 2.92 Å away). At a charge of −1, with two unpaired electrons and 61% of the atoms' spin on one B and one Y, it has 4 Y at 2.32 to 2.39 Å and 3 F at 2.77 to 2.87 Å, where O had 4 Y at 2.26 Å and 3 F at 2.72 Å. At a charge of +1, with two unpaired electrons and 39% of the atoms' spin on one B, it has 1 O at 1.46 Å, 2 Y at 2.33 Å and 2 F at 2.90 Å, where O had 4 Y at 2.26 Å and 3 F at 2.72 Å (of which 2 Y are now 2.58 to 2.69 Å away and 1 F is now 3.21 Å away), and lies 0.7 Å off the site, and one O atom has moved 0.7 Å towards the defect's site.", "At a charge of +1 the defect can capture a hole from the valence-band top, which frees 4.08 eV. The atoms then move, by 7.1 amu^½ Å in mass-weighted distance, and give 1.33 eV to phonons, so the emission peaks at 2.75 eV. Of that relaxation, 0.50 eV is the correction for the cell's size, mostly for the ions' polarisation beyond it. The motion and its forces are only those within the cell. Any error in HSE06's gap passes into these energies. So this capture's relaxation probably includes a step from one well to another, which one pair of parabolas doesn't describe, and no phonon energy, Huang–Rhys factor, barrier or width is given. This capture is at the level (+2/+1), 4.08 eV above the valence-band top and 2.56 eV below the conduction-band bottom. That isn't among the levels above, since the state at a charge of +2 misses being stable by 0.04 eV where it comes nearest. The hole is taken from its band's edge, though by this method it first traps itself in this crystal, by 0.97 eV, which would lower the zero-phonon line by as much. In our tests of an earlier version of this method in GaN, emission peaks were 0.15 to 0.9 eV too low, or 4 to 26% of its gap.", "At a charge of +5 a lower form was found that couldn't be counted, so its energy and levels aren't settled. That charge may be the lowest in mid-gap, so the energy there isn't settled.", "These numbers aren't settled, and are only for information. The charges that came out stable are +5, +3, +1, −1, −2 and −3. With the Fermi level at the valence-band top, the formation energy came out at −13.89 eV at a charge of +5. Counted from the valence-band top, the runs put the level (+5/+3) at 3.05 eV. In mid-gap the formation energy came out at 2.16 eV.", "F₂ and O₂ are taken as no richer than at 1000 K and 1 bar, and all else is at 0 K. With the Fermi level less than 2.60 eV above the valence-band top its energy is below zero, so it would form until it had pushed the Fermi level back.", "The size correction reaches 3.4 eV in the first supercell, so the energy at a charge of +5, +4 and −3 is less sure. Its structure at a charge of +5 isn't described here, and may differ by bonds that are broken or made. HSE06 often makes so wide a gap too narrow, by a few tenths of an eV or, in the widest, by over 2 eV, so levels may lie further from one edge or both than is given, and one just inside the true gap may be missed. The edges' error also passes into the formation energies of charged states, and of those with a shallow or localised carrier.", "The chemical potentials rest on energies at 0 K in r²SCAN, by our DFT code, of the elements, the host and any competing phases, each relaxed within its symmetry and searched for lower magnetic states in small cells. Those phases were picked from lists of known and predicted crystals by earlier calculations and learned potentials' estimates, so one may have been missed. Unmeasured cells that seem to be only the host with a little of the guest weren't counted.", "The potentials depend on a compound of which our lists have no measured structure. If it isn't really so stable, the defect would usually cost less."], "on HSE06": ["Our DFT code then relaxed the perfect cell and ten of the defect's structures in HSE06, on the same lattice. The perfect cell's atoms moved by up to 0.01 Å, which gained 0.02 eV, and the defect's structures were given the same moves beforehand. The valence-band top and the gap of 6.64 eV are HSE06's by our DFT code for the crystal's own cell, whose atoms were relaxed likewise, but on a k-mesh and with its symmetry kept. That hardly changed the gap.", "The study in r²SCAN has these doubts. At a charge of +5 a lower form was found that couldn't be counted, so its energy and levels aren't settled. That charge may be the lowest in mid-gap, so the energy there isn't settled. The hybrid started only from its structures, so a level beside a charge of +5 isn't settled here either.", "At each structure's end our DFT code searched for a lower electronic state, with the net spin free. The atoms were held in that search, so it can miss a state that is lower only once they have moved. For the states that count it found none more than 0.03 eV lower.", "With r²SCAN, VASP also relaxed the states that are stable or nearly so in a larger supercell, of 132 atoms whose images lie 12.8 Å apart, and corrected them likewise. That changed their energies by +0.49 eV at +5, +0.49 eV at +4, +0.03 eV at +3, +0.03 eV at +2, +0.01 eV at +1, −0.01 eV at 0, 0.00 eV at −1, 0.00 eV at −2 and −0.01 eV at −3. HSE06 wasn't run in that cell, and its energies at those charges are given the same changes. A still larger cell might move a level by up to as much again, either way. Any other charge takes the change of the nearest one that was repeated.", "As the Fermi level rises through the gap, the defect's charge seems to go from +5 to +3, then +1, then −1, then −2, then −3. (+5/+3) isn't settled, and came out 3.22 eV above the valence-band top and 3.41 eV below the conduction-band bottom. It takes more than one electron at once (negative U), and there the charge +4 lies 0.83 eV higher. (+3/+1) lies 4.35 eV above the valence-band top and 2.29 eV below the conduction-band bottom. It takes more than one electron at once, but there the charge +2 lies 0.00 eV higher, so near that a negative U isn't shown. (+1/−1) lies 4.61 eV above the valence-band top and 2.03 eV below the conduction-band bottom. It takes more than one electron at once, but there the charge 0 lies 0.06 eV higher, so near that a negative U isn't shown. (−1/−2) lies 5.06 eV above the valence-band top and 1.58 eV below the conduction-band bottom. (−2/−3) lies 5.74 eV above the valence-band top and 0.90 eV below the conduction-band bottom.", "Counting from the valence-band top, the study from r²SCAN's energies, in the same gap, has (+5/+3) at 3.05 eV; (+3/+1) at 4.12 eV; (+1/−1) at 4.51 eV; (−1/−2) at 5.03 eV; (−2/−3) at 5.73 eV. Not all of that study's levels are settled.", "At a charge of −3, it has 4 Y at 2.24 Å and 1 F at 2.91 Å, where O had 4 Y at 2.26 Å and 3 F at 2.72 Å (of which 2 F are now 2.97 Å away). At a charge of −2, with one unpaired electron and 44% of the atoms' spin on one B, it has 4 Y at 2.21 to 2.31 Å and 1 F at 2.86 Å, where O had 4 Y at 2.26 Å and 3 F at 2.72 Å (of which 2 F are now 2.94 Å away). At a charge of −1, with two unpaired electrons and 45% of the atoms' spin on one B, it has 4 Y at 2.31 to 2.39 Å and 3 F at 2.78 to 2.88 Å, where O had 4 Y at 2.26 Å and 3 F at 2.72 Å. At a charge of +1, with two unpaired electrons and 39% of the atoms' spin on one B, it has 1 O at 1.45 Å, 2 Y at 2.34 Å and 2 F at 2.90 Å, where O had 4 Y at 2.26 Å and 3 F at 2.72 Å (of which 2 Y are now 2.58 to 2.70 Å away and 1 F is now 3.19 Å away), and lies 0.7 Å off the site, and one O atom has moved 0.7 Å towards the defect's site. At a charge of +3, it has 2 O at 1.40 Å and 1 F at 2.84 Å, where O had 4 Y at 2.26 Å and 3 F at 2.72 Å (of which 4 Y are now 2.48 to 3.41 Å away and 2 F are now 3.36 to 3.39 Å away), and lies 1.1 Å off the site, and 2 O atoms have moved 0.7 to 0.9 Å towards the defect's site.", "The defect's own relaxation in HSE06 gained 0.04 eV at +5, 0.03 eV at +4, 0.03 eV at +3, 0.02 eV at +2, 0.01 eV at +1, 0.02 eV at 0, 0.00 eV at −1, 0.01 eV at −2 and 0.01 eV at −3.", "The following capture's numbers are only for information, and aren't settled, since one of its two states isn't counted as stable. At a charge of +1 the defect can capture a hole from the valence-band top, which frees 4.35 eV. Of that relaxation, 0.53 eV is the correction for the cell's size, mostly for the ions' polarisation beyond it. The motion and its forces are only those within the cell. By the forces that set off that motion, the phonons' mean energy is 80 meV, and so the Huang–Rhys factor is 19. That makes the band 0.81 eV wide at half its height in the cold, and 0.85 eV at 300 K. The two states' parabolas cross 1.4 eV up, which is the classical barrier to capture without light. Any error in HSE06's gap passes into these energies. This capture is at the level (+2/+1), 4.35 eV above the valence-band top and 2.29 eV below the conduction-band bottom. That isn't among the levels above, since the state at a charge of +2 misses being stable by 0.00 eV where it comes nearest. In that state, with one unpaired electron and 31% of the atoms' spin on one B, it has 2 O at 1.48 Å, 3 Y at 2.38 to 2.44 Å and 1 F at 2.85 Å, where O had 4 Y at 2.26 Å and 3 F at 2.72 Å (of which 1 Y is now 3.44 Å away and 2 F are now 3.48 to 3.50 Å away), and lies 1.2 Å off the site, and 2 O atoms have moved 0.6 to 0.7 Å towards the defect's site.", "HSE06 often makes so wide a gap too narrow, by a few tenths of an eV or, in the widest, by over 2 eV, so levels may lie further from one edge or both than is given, and one just inside the true gap may be missed."], "on DD-RSH-CAM": ["Our DFT code then relaxed the perfect cell and ten of the defect's structures in DD-RSH-CAM, on the same lattice. The perfect cell's atoms moved by up to 0.01 Å, which gained 0.02 eV, and the defect's structures were given the same moves beforehand. The valence-band top and the gap of 8.52 eV are DD-RSH-CAM's by our DFT code for the crystal's own cell, whose atoms were relaxed likewise, but on a k-mesh and with its symmetry kept. That hardly changed the gap. DD-RSH-CAM's share of exact exchange falls from 100% at short range to 31% at long range, which is the inverse of the crystal's electronic permittivity, and is half way between at 0.3 Å.", "The study in r²SCAN has these doubts. At a charge of +5 a lower form was found that couldn't be counted, so its energy and levels aren't settled. That charge may be the lowest in mid-gap, so the energy there isn't settled. The hybrid started only from its structures, so a level beside a charge of +5 isn't settled here either.", "At each structure's end our DFT code searched for a lower electronic state, with the net spin free. The atoms were held in that search, so it can miss a state that is lower only once they have moved. For the states that count it found none more than 0.03 eV lower.", "With r²SCAN, VASP also relaxed the states that are stable or nearly so in a larger supercell, of 132 atoms whose images lie 12.8 Å apart, and corrected them likewise. That changed their energies by +0.49 eV at +5, +0.49 eV at +4, +0.03 eV at +3, +0.03 eV at +2, +0.01 eV at +1, −0.01 eV at 0, 0.00 eV at −1, 0.00 eV at −2 and −0.01 eV at −3. DD-RSH-CAM wasn't run in that cell, and its energies at those charges are given the same changes. A still larger cell might move a level by up to as much again, either way. Any other charge takes the change of the nearest one that was repeated.", "As the Fermi level rises through the gap, the defect's charge seems to go from +5 to +3, then +1, then −1, then −2, then −3. (+5/+3) isn't settled, and came out 4.58 eV above the valence-band top and 3.94 eV below the conduction-band bottom. It takes more than one electron at once (negative U), and there the charge +4 lies 0.65 eV higher. (+3/+1) lies 5.67 eV above the valence-band top and 2.86 eV below the conduction-band bottom. It takes more than one electron at once, but there the charge +2 lies 0.00 eV higher, so near that a negative U isn't shown. (+1/−1) lies 5.86 eV above the valence-band top and 2.67 eV below the conduction-band bottom.", "Counting from the valence-band top, the study from r²SCAN's energies, in HSE06's gap of 6.6 eV, has (+5/+3) at 3.05 eV; (+3/+1) at 4.12 eV; (+1/−1) at 4.51 eV; (−1/−2) at 5.03 eV; (−2/−3) at 5.73 eV. That puts (+5/+3) 3.59 eV, (+3/+1) 2.52 eV, (+1/−1) 2.13 eV, (−1/−2) 1.61 eV and (−2/−3) 0.91 eV below HSE06's conduction-band bottom. Not all of that study's levels are settled.", "At a charge of −3, it has 4 Y at 2.25 Å, where O had 4 Y at 2.26 Å and 3 F at 2.72 Å (of which 3 F are now 2.93 to 3.00 Å away). At a charge of −2, with one unpaired electron and 46% of the atoms' spin on one B, it has 4 Y at 2.23 to 2.35 Å and 1 F at 2.88 Å, where O had 4 Y at 2.26 Å and 3 F at 2.72 Å (of which 2 F are now 2.96 Å away). At a charge of −1, with two unpaired electrons and 46% of the atoms' spin on one B, it has 4 Y at 2.32 to 2.40 Å and 3 F at 2.79 to 2.89 Å, where O had 4 Y at 2.26 Å and 3 F at 2.72 Å. At a charge of +1, with two unpaired electrons and 40% of the atoms' spin on one B, it has 1 O at 1.44 Å, 2 Y at 2.34 Å and 2 F at 2.91 Å, where O had 4 Y at 2.26 Å and 3 F at 2.72 Å (of which 2 Y are now 2.60 to 2.71 Å away and 1 F is now 3.19 Å away), and lies 0.6 Å off the site, and one O atom has moved 0.7 Å towards the defect's site. At a charge of +3, it has 2 O at 1.38 Å and 1 F at 2.86 Å, where O had 4 Y at 2.26 Å and 3 F at 2.72 Å (of which 4 Y are now 2.47 to 3.46 Å away and 2 F are now 3.38 to 3.41 Å away), and lies 1.1 Å off the site, and 2 O atoms have moved 0.7 to 0.9 Å towards the defect's site.", "The defect's own relaxation in DD-RSH-CAM gained 0.12 eV at +5, 0.12 eV at +4, 0.10 eV at +3, 0.06 eV at +2, 0.04 eV at +1, 0.05 eV at 0, 0.02 eV at −1, 0.03 eV at −2 and 0.05 eV at −3.", "The following capture's numbers are only for information, and aren't settled, since one of its two states isn't counted as stable. At a charge of +1 the defect can capture a hole from the valence-band top, which frees 5.67 eV. Of that relaxation, 0.55 eV is the correction for the cell's size, mostly for the ions' polarisation beyond it. The motion and its forces are only those within the cell. By the forces that set off that motion, the phonons' mean energy is 82 meV, and so the Huang–Rhys factor is 20. That makes the band 0.87 eV wide at half its height in the cold, and 0.90 eV at 300 K. The two states' parabolas cross 2.4 eV up, which is the classical barrier to capture without light. Any error in DD-RSH-CAM's gap passes into these energies. This capture is at the level (+2/+1), 5.67 eV above the valence-band top and 2.86 eV below the conduction-band bottom. That isn't among the levels above, since the state at a charge of +2 misses being stable by 0.00 eV where it comes nearest. In that state, with one unpaired electron and 32% of the atoms' spin on one B, it has 2 O at 1.48 Å, 3 Y at 2.38 to 2.45 Å and 1 F at 2.86 Å, where O had 4 Y at 2.26 Å and 3 F at 2.72 Å (of which 1 Y is now 3.47 Å away and 2 F are now 3.50 Å away), and lies 1.2 Å off the site, and 2 O atoms have moved 0.6 to 0.8 Å towards the defect's site.", "In our tests on oxides of Zn, Cd or main-group metals, DD-RSH-CAM's gap was usually wider than the measured one, in nine of them by 0.7 eV on average. So this gap may be too wide, and levels may lie nearer one edge or both than is given."]}, "run_times": ["HSE06 single point, with a search for lower states, in our DFT code, 2 runs (66 atoms): 251 to 351 s each on 8 vCPUs (AMD EPYC).", "HSE06 relaxation, with a search for lower states, in our DFT code, 11 runs (66 atoms): 174 to 5,557 s each on 8 vCPUs (AMD EPYC, Intel Xeon).", "HSE06 band edges of the host in our DFT code (6 atoms): 12 s on 16 vCPUs (AMD EPYC).", "HSE06 relaxation of the host's own cell in our DFT code (6 atoms): 43 s on 8 vCPUs (AMD EPYC).", "HSE06 band edges of the host in our DFT code (6 atoms): 22 s on 8 vCPUs (AMD EPYC).", "DD-RSH-CAM single point, with a search for lower states, in our DFT code, 2 runs (66 atoms): 415 to 1,760 s each on 8 vCPUs (AMD EPYC, Intel Xeon).", "DD-RSH-CAM relaxation, with a search for lower states, in our DFT code, 11 runs (66 atoms): 368 to 2,407 s each on 8 vCPUs (AMD EPYC, Intel Xeon).", "DD-RSH-CAM band edges of the host in our DFT code (6 atoms): 27 s on 16 vCPUs (AMD EPYC).", "DD-RSH-CAM relaxation of the host's own cell in our DFT code (6 atoms): 59 s on 8 vCPUs (AMD EPYC).", "DD-RSH-CAM band edges of the host in our DFT code (6 atoms): 104 s on 8 vCPUs (Intel Xeon).", "HSE06 single point of a reference in our DFT code, 2 runs (2 to 12 atoms): 10 to 20 s each on 8 vCPUs (AMD EPYC).", "r²SCAN single point, with a search for lower states, in our DFT code, 7 runs (66 atoms): 31 to 240 s each on 8 vCPUs (AMD EPYC, Intel Xeon).", "r²SCAN single point of a reference in our DFT code, 2 runs (2 to 12 atoms): 12 to 13 s each on 8 vCPUs (AMD EPYC, Intel Xeon).", "G₀W₀ of the host in our DFT code (6 atoms): 42 s on 16 vCPUs (AMD EPYC).", "G₀W₀ of a doped supercell in our DFT code, 3 runs (66 atoms): 71 to 177 s each on 16 vCPUs (AMD EPYC, Intel Xeon)."]}